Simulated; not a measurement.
{"formula": "Pt", "space_group": "Fm-3m", "property": "dilute substitutional solute", "of": {"solute": "Sc"}, "method": {"name": "r²SCAN supercell, relaxed in a fixed cell and corrected for its strain", "program": "dft", "known_error": "In pure non-magnetic metals, plain r²SCAN missed 22 measured heats of solution by 0.13 eV on average and up to 0.5, 32 changes of volume by 0.6 Å³ and up to 3.8, with transition metals' the worst, and 18 bindings with a vacancy by 0.07 eV and up to 0.2, and all three heats at saturation were 0.3 to 0.7 eV too high."}, "notes": ["One atom of Sc took the place of one of Pt in a supercell of 48 atoms that repeats every 9.7 Å, and the atoms were relaxed in the fixed cell.", "No site between the atoms was calculated. Each relaxation kept its starting symmetry, so a lower form with less would have been missed. Zero-point motion and the entropy of vibrations are left out.", "The values leave out spin–orbit coupling."], "caution": "The crystal's structure or ground state is in some doubt; see the notes after the results.", "structure": {"cell": {"a": 3.94}, "sites": [["Pt", "4a", 0, 0, 0]], "relaxed_in": "r²SCAN", "starting_structure": "a measured one from the Crystallography Open Database"}, "values": {"replaces": "Pt", "heat_of_solution_from_its_element_eV": -4.41, "heat_of_solution_at_saturation_eV": 0.25, "change_of_volume_Å3_per_solute_atom": 2.0, "strongest_binding_with_a_neighbouring_vacancy_eV": -0.11}, "ground_state": {"method": "r²SCAN", "program": "dft", "energy_above_hull_meV_per_atom": 0, "magnetic_order": "none"}, "notes_on_the_results": {"notes": ["Its heat of solution is −4.41 eV, counted from hcp Sc (space group P6_3/mmc, ferromagnetic in r²SCAN, unlike the real metal; the moments lower it by about 40 meV per atom), so dissolving it gives off heat. At saturation the heat is 0.25 eV, with a chemical potential, counted from the element at 0 K, of −4.66 eV for Sc, in equilibrium with solid ScPt₈ from OQMD. That heat depends on how stable solid ScPt₈ really is, for which only a predicted structure was used. The higher that is, the less dissolves.", "Relaxing moves the nearest atoms: 12 Pt by 0.02 Å inwards on average. By the cell's stress and the host's bulk modulus, each atom of Sc would swell the crystal by 2.0 Å³, or 13% of a mean atom's volume. The Sc has next to no moment.", "Its binding energy with a vacancy of Pt at 2.79 Å is −0.11 eV, so they repel. There the Sc moves 0.12 Å towards the empty site. That is counted from the solute and the vacancy in cells of their own, with every cell corrected for its strain.", "The remaining notes are on the crystal's structure and ground state.", "Learned potentials relaxed some other structures of this formula and put them higher, and DFT didn't calculate them, so one may still be lower."]}, "run_times": {"this_property": ["Choice of a supercell: 4 s on 16 vCPUs (AMD EPYC).", "r²SCAN single point, 3 runs (1 atom, 10,080 k-points): 39 to 46 s each on 4 vCPUs (AMD EPYC), summing to 2.1 min.", "r²SCAN single point, 7 runs: from 67 s (48 atoms, 3×3×3 k-mesh, spin-polarised) to 6.5 min (47 atoms, 210 k-points) on 16 vCPUs (AMD EPYC), summing to 21 min.", "r²SCAN relaxation in a fixed cell, 6 runs (3×3×3 k-mesh): from 28 s (48 atoms, 3 steps) to 94 s (47 atoms, 4 steps) on 16 vCPUs, summing to 4.8 min.", "Together these used 7.1 vCPU-hours.", "Its runs, timed or not, include those on the perfect crystal, but not any shared ones behind its elements' energies and its competing phases."]}}